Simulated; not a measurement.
{"formula": "Cu2Ti3V(PO4)6", "space_group": "P1", "property": "Bader charges", "method": {"name": "r²SCAN+U (U = 1.4 eV on Ti and 1 eV on V), with Bader's analysis of the density", "program": "our DFT code", "known_error": "In our tests on over 100 crystals, our DFT code's and VASP's mean charges of an element differed by 0.01 e in the median, and by about 0.3 e at most, in perchlorates, where our DFT code's match a calculation with all the electrons."}, "notes": ["Sites are numbered by element in the order of the structure's list, and are given only where an element's atoms differ by 0.05 e or more.", "A Bader charge is not an oxidation state: in a salt it's usually smaller, and in an alloy it also counts how the atoms share the space.", "Our own script averages the atoms' charges, and gives any maximum of the density on a bond between two like atoms of a non-metal or metalloid to those atoms.", "Electrons between the atoms, as in an electride, count as an atom's unless the density has a maximum there.", "The remaining notes are on the crystal's structure and ground state.", "r²SCAN binds monovalent Cu in oxides too weakly against divalent Cu and the metal, by about 0.1 eV for each Cu atom in our test against measurement. So it makes Cu₂O unstable against CuO and Cu, though the real one is stable.", "r²SCAN+U can choose the wrong magnetic order, or give one to a crystal that really has none.", "With a U, an order of the d orbitals can distort a crystal far more than it really does."], "caution": "The crystal's structure or ground state is in some doubt; see the notes after the results.", "structure": {"cell": {"a": 8.489, "b": 8.556, "c": 8.588, "alpha": 60.17, "beta": 60.67, "gamma": 60.35}, "sites": [["Cu", "1a", 0, 0, 0], ["Cu", "1a", 0.4791, 0.5616, 0.3564], ["Ti", "1a", 0.075, 0.6428, 0.6507], ["Ti", "1a", 0.5687, 0.1437, 0.1456], ["Ti", "1a", 0.9158, 0.3629, 0.3722], ["V", "1a", 0.4228, 0.862, 0.8563], ["P", "1a", 0.2374, 0.9727, 0.2449], ["P", "1a", 0.2405, 0.5455, 0.9688], ["P", "1a", 0.2545, 0.2555, 0.5381], ["P", "1a", 0.7441, 0.7534, 0.4664], ["P", "1a", 0.7522, 0.4553, 0.0374], ["P", "1a", 0.7545, 0.0356, 0.7584], ["O", "1a", 0.0613, 0.1267, 0.3129], ["O", "1a", 0.0647, 0.4983, 0.1296], ["O", "1a", 0.0744, 0.3175, 0.4932], ["O", "1a", 0.2262, 0.9564, 0.0811], ["O", "1a", 0.229, 0.7383, 0.9537], ["O", "1a", 0.2409, 0.0939, 0.727], ["O", "1a", 0.2469, 0.5647, 0.779], ["O", "1a", 0.2534, 0.7766, 0.4087], ["O", "1a", 0.2658, 0.425, 0.5478], ["O", "1a", 0.421, 0.01, 0.1888], ["O", "1a", 0.4235, 0.3827, 0.0081], ["O", "1a", 0.4324, 0.1991, 0.375], ["O", "1a", 0.5629, 0.8026, 0.626], ["O", "1a", 0.5677, 0.6165, 0.0131], ["O", "1a", 0.5744, 0, 0.8111], ["O", "1a", 0.7424, 0.4286, 0.2354], ["O", "1a", 0.7464, 0.5909, 0.4338], ["O", "1a", 0.7499, 0.923, 0.2783], ["O", "1a", 0.7564, 0.2254, 0.5964], ["O", "1a", 0.7665, 0.0441, 0.9286], ["O", "1a", 0.7666, 0.2636, 0.0488], ["O", "1a", 0.9227, 0.6968, 0.5117], ["O", "1a", 0.9311, 0.4982, 0.8799], ["O", "1a", 0.9354, 0.8729, 0.7005]], "relaxed_in": "r²SCAN+U (U = 1.4 eV on Ti and 1 eV on V)", "starting_structure": "a calculated one from the Materials Project"}, "values": {"mean_charges_e": {"Cu": 1.06, "Ti": 2.51, "V": 2.13, "P": 3.91, "O": -1.47}, "charges_of_unlike_sites_e": {"Cu1": 1.12, "Cu2": 0.99, "O1": -1.49, "O2": -1.47, "O3": -1.45, "O4": -1.49, "O5": -1.47, "O6": -1.5, "O7": -1.44, "O8": -1.46, "O9": -1.48, "O10": -1.45, "O11": -1.44, "O12": -1.45, "O13": -1.48, "O14": -1.51, "O15": -1.49, "O16": -1.46, "O17": -1.45, "O18": -1.47, "O19": -1.45, "O20": -1.47, "O21": -1.47, "O22": -1.46, "O23": -1.46, "O24": -1.44}, "mean_basin_volumes_Å3": {"Cu": 13.3, "Ti": 6.7, "V": 7.7, "P": 2.8, "O": 15.3}}, "ground_state": {"method": "r²SCAN+U", "program": "our DFT code", "energy_above_hull_meV_per_atom": 11, "magnetic_order": "ferrimagnetic", "kind_of_order_is_decided_in_this_method": false}, "notes_on_the_results": {"notes": ["The remaining notes are on the crystal's structure and ground state.", "The crystal's relaxation moved far from the starting structure.", "The crystal's relaxation began in space group R3 with 36 atoms in the primitive cell, and didn't keep that symmetry.", "The magnetic order is undecided, since the lowest states are too close to rank with confidence.", "The ground state's Fermi level lies less than 0.1 eV below a gap of about 1.1 eV, with 1 hole between them for every 36 atoms.", "The crystal comes out as a metal with its U, which suits insulators: a U favours moments, and an order of charges or orbitals that would open a gap can be missed."]}, "run_times": {"this_property": ["Our DFT code, r²SCAN+U single point with Bader charges (36 atoms, 6×6×6 k-mesh, spin-polarised): 9.3 min on 16 vCPUs (AMD EPYC)."]}}